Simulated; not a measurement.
{"formula": "NbSe3", "space_group": "Cmcm", "property": "band gap", "method": {"name": "HSE06, without phonons or spin–orbit coupling", "program": "dft", "known_error": "In our tests HSE06 closed several narrow gaps, of up to 0.3 eV, and an optical one of 0.75 eV. A zero can also be false where the real crystal has a lower symmetry."}, "notes": ["The calculation keeps the crystal's symmetry, so it could miss a gap that needs orbitals or charges to order, or atoms to pair."], "structure": {"cell": {"a": 5.287, "b": 18.77, "c": 3.48}, "sites": [["Nb", "4c", 0, 0.1679, 0.25], ["Se", "4c", 0, 0.7257, 0.25], ["Se", "8g", 0.2415, 0.9136, 0.25]], "relaxed_in": "r²SCAN+rVV10", "starting_structure": "a calculated one from the Alexandria database"}, "values": {"band_gap_eV": 0.0}, "measured": ["Measured on NbSe3 (P21/m): band gap 0 eV (a metal, no gap)."], "ground_state": {"method": "r²SCAN+rVV10", "program": "dft", "energy_above_hull_meV_per_atom": 33, "band_gap_eV": 0.0, "magnetic_order": "none"}, "notes_on_the_results": {"notes": ["The remaining notes are on the crystal's structure and ground state.", "The crystal lies 33 meV per atom above another structure of this formula, a measured one (COD 1009037) in space group P2_1/m."]}, "run_times": {"this_property": ["HSE06 single point with band energies (8 atoms, 96 k-points, bands at 5 k-points): 22 s on 16 vCPUs (AMD EPYC).", "HSE06 single point (8 atoms, 96 k-points): 17 s on 16 vCPUs (AMD EPYC).", "Together these used 10 vCPU-minutes."]}}